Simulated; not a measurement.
{"formula": "Ba3Sc2Cr2As2O5", "space_group": "I4/mmm", "property": "vacancy", "of": {"defect": "Cr vacancy", "charge": 0}, "method": {"name": "r²SCAN supercell, relaxed in a fixed cell", "program": "dft", "known_error": "In 25 pure metals the vacancy's energy was 0.3 eV from the measured one on average and up to 1.1 eV off; no alloy or metallic compound was checked, and of magnetic compounds only two oxides, whose O vacancies were 0.3 and 0.9 eV too high."}, "notes": ["It is in an antiferromagnetic supercell of 70 atoms that repeats every 9.3 Å.", "In the compound the chemical potential of Cr is at most its element's, and wherever it is lower, the vacancy costs less by as much.", "The remaining notes are on the crystal's structure and ground state.", "Without a U, r²SCAN can turn an insulating oxide or halide with moments into a metal.", "r²SCAN can give a metal moments that are too large, or that the real one lacks, and can choose the wrong order."], "structure": {"cell": {"a": 4.157, "c": 29.087}, "sites": [["Ba", "2a", 0, 0, 0], ["Ba", "4e", 0, 0, 0.1365], ["Sc", "4e", 0, 0, 0.4319], ["Cr", "4d", 0, 0.5, 0.25], ["As", "4e", 0, 0, 0.3014], ["O", "2b", 0, 0, 0.5], ["O", "8g", 0, 0.5, 0.0777]], "relaxed_in": "r²SCAN", "starting_structure": "a calculated one from the Open Quantum Materials Database"}, "values": {"formation_energy_with_its_atom_put_in_its_element_eV": 1.23, "the_same_with_no_atom_moved_eV": 1.46, "element_as": "antiferromagnetic bcc Cr (space group Im-3m)", "change_of_net_moment_muB": 2.6}, "ground_state": {"method": "r²SCAN", "program": "dft", "energy_above_hull_meV_per_atom": 0, "magnetic_order": "antiferromagnetic"}, "notes_on_the_results": {"notes": ["Relaxing moves the nearest atoms: 4 As by under 0.01 Å; 4 Cr by 0.05 Å inwards.", "A learned potential (PET-OMat) gave DFT its first guess. It also pushed the atoms around this vacancy to look for other minima, and the lowest that it reached in that way led DFT to the same energy as another starting structure."]}, "run_times": {"this_property": ["The learned potential PET-OMat, relaxations of a supercell with a vacancy (69 atoms, 1 defect position): 44 s on 16 vCPUs (AMD EPYC).", "r²SCAN relaxation in a fixed cell, 3 runs (18 k-points, spin-polarised): from 3.0 min (69 atoms, 5 steps) to 4.6 min (69 atoms, 7 steps) on 16 vCPUs (AMD EPYC), summing to 11 min.", "r²SCAN single point, 3 runs (spin-polarised): from 1.9 min to 2.0 min (both of those: 69 atoms, 18 k-points) on 16 vCPUs (AMD EPYC), summing to 5.8 min.", "r²SCAN single point (14 atoms, 90 k-points, spin-polarised): 73 s on 4 vCPUs (AMD EPYC).", "r²SCAN single point (69 atoms, 120 k-points, spin-polarised): 7.1 min on 32 vCPUs (AMD EPYC).", "Together these used 8.6 vCPU-hours.", "Its runs, timed or not, include those on the perfect crystal, but not any shared ones behind its element's energy."]}}